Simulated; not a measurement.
{"formula": "NaSb", "space_group": "P2_1/c", "property": "relaxed structure and ground state", "method": {"name": "r²SCAN", "program": "ABINIT 10.8.3", "in_general": "The crystal is relaxed with density functional theory in ABINIT, a plane-wave PAW code, using r²SCAN, a meta-GGA functional, with spin. DFT starts from a learned potential's guess (PET-MAD or PET-OMat) where that lies near the starting structure, and from the starting structure too where the guess goes far. A few collinear magnetic orders are tried wherever a moment survives, and the relaxation keeps the starting symmetry unless such an order lowers it. All this is at 0 K, for perfectly ordered crystals, without zero-point energy, spin–orbit coupling, a Hubbard U or long-range dispersion forces. ABINIT's PAW files are the JTH set, which was made with PBE."}, "structure": {"cell": {"a": 6.796, "b": 6.34, "c": 12.493, "beta": 117.18}, "sites": [["Na", "4e", 0.2281, 0.0998, 0.3267], ["Na", "4e", 0.233, 0.6634, 0.5407], ["Sb", "4e", 0.2925, 0.1621, 0.6051], ["Sb", "4e", 0.3069, 0.5974, 0.2965]], "relaxed_in": "r²SCAN", "starting_structure": "a measured one from the Crystallography Open Database", "before_relaxation": {"space_group": "P2_1/c", "cell": {"a": 6.8, "b": 6.34, "c": 12.48, "beta": 117.6}, "sites": [["Na", "4e", 0.2108, 0.1108, 0.3251], ["Na", "4e", 0.2179, 0.6725, 0.5409], ["Sb", "4e", 0.2932, 0.1599, 0.6051], ["Sb", "4e", 0.3076, 0.6006, 0.2954]]}}, "values": {"volume_Å3_per_atom": 29.93, "density_g_per_cm3": 4.02, "formation_energy_eV_per_atom": -0.453, "band_gap_eV": 0.68, "least_direct_gap_eV": 0.85, "magnetic_order": "none"}, "measured": ["Measured at an unlisted temperature: a = 6.800 Å, b = 6.340 Å, c = 12.480 Å and β = 117.60° (Wyckoff, Crystal Structures, volume 1, 1963; COD 9008950). The relaxed volume is 0.4% larger. In the measured cell, the relaxed fractional coordinates put every atom within 0.13 Å of its measured place."], "notes_on_the_results": {"notes": ["Relaxed NaSb: space group P2_1/c, 16 atoms in the primitive cell, 29.93 Å³ per atom, 4.02 g/cm³", "Neighbours: Na1 has 6 Sb at 3.24 to 3.40 Å and 3 Na (1 at 3.59, 1 at 3.84 and 1 at 3.96 Å). Na2 has 6 Sb at 3.24 to 3.37 Å and 4 Na at 3.52 to 3.96 Å. Sb1 has 2 Sb at 2.86 and 2.87 Å (107° apart) and 6 Na at 3.24 to 3.40 Å. Sb2 has 2 Sb at 2.86 and 2.87 Å (109° apart) and 6 Na at 3.24 to 3.36 Å.", "DFT ends in this structure both from the starting structure and from a learned potential's guess.", "Formation energy: −0.453 eV per atom, from bcc Na (space group Im-3m) and rhombohedral Sb (space group R-3m).", "Magnetism: no moments survive from a start with parallel spins.", "Band gap (r²SCAN): 0.68 eV, indirect, from a point near k = (0.49, 0.39, 0.02) to a point near k = (0.28, 0, −0.06). The least direct gap is 0.85 eV, at a point near k = (0.26, 0, 0.03). Here k is in the reciprocal axes of the conventional cell."]}, "run_times": {"this_calculation": ["ABINIT, r²SCAN single point, 3 runs (16 atoms): from 5.2 min (12 k-points, spin-polarised, light settings) to 8.5 min (48 k-points) on 16 vCPUs (AMD EPYC), summing to 19 min.", "The learned potential PET-OMat, finite-difference Hessian to precondition DFT's relaxation, 2 runs (16 atoms): 11 s each on 4 vCPUs (AMD EPYC).", "ABINIT, r²SCAN relaxation, 2 runs (16 atoms): 24 min (12 k-points, 7 steps) and 26 min (24 k-points, 5 steps) on 16 vCPUs (AMD EPYC).", "ABINIT, r²SCAN single point with band energies (16 atoms, 48 k-points, bands at 257 k-points): 40 min on 16 vCPUs (AMD EPYC).", "Together these used 29 vCPU-hours."]}}